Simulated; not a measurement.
{"formula": "CrNbO4", "space_group": "Pbcn", "property": "magnetic ground state among collinear orders", "method": {"name": "r²SCAN+U (U = 1 eV on Cr)", "program": "dft", "known_error": "On oxides and halides with a U in our tests, it told rightly whether a magnet has a net moment or is an antiferromagnet in 158 of 184, missed measured ordered moments by 0.3 μB on average, and gave an order to 10 of 11 that really have none. Its competing phases and elements may have used any of our builds. Put on one zero, their energies agreed within 0.13 meV per atom in nine of ten, but about one magnetic run in fifty ended in another state."}, "notes": ["The moments are spins alone, and a site's is that within a sphere whose radius is about 0.4 of its atom's shortest bond.", "In our tests on oxides, the gap in r²SCAN with a U missed measured ones by 0.5 eV on average, and was about as often too wide as too narrow."], "caution": "Some of these results are doubtful; see the notes after them.", "structure": {"cell": {"a": 4.659, "b": 5.579, "c": 9.946}, "sites": [["Cr", "4a", 0, 0, 0], ["Nb", "4c", 0, 0.3449, 0.25], ["O", "8d", 0.2172, 0.2689, 0.0867], ["O", "8d", 0.2232, 0.0394, 0.3338]], "relaxed_in": "r²SCAN+U (U = 1 eV on Cr)", "starting_structure": "a calculated one from the Alexandria database"}, "values": {"magnetic_order": "ferromagnetic", "kind_of_order_is_decided_in_this_method": true, "net_moment_μB_per_formula_unit": 3.0, "magnetisation_T": 0.54, "site_moments_μB": {"Cr": 2.44, "Nb": 0.03}, "list_of_orders": [{"order": "parallel spins", "energy_meV_per_magnetic_atom": 0}, {"order": "spins opposed in none of the Cr–Cr pairs at 3.63 Å, half at 4.97 Å and none at 5.58 Å", "energy_meV_per_magnetic_atom": 1.1}, {"order": "spins opposed in none of the Cr–Cr pairs at 3.63 Å, all at 4.97 Å and none at 5.58 Å", "energy_meV_per_magnetic_atom": 2.3}, {"order": "spins opposed in half of the Cr–Cr pairs at 3.63 Å, none at 4.97 Å and none at 5.58 Å", "energy_meV_per_magnetic_atom": 3.6}, {"order": "spins opposed in all of the Cr–Cr pairs at 3.63 Å, all at 4.97 Å and none at 5.58 Å", "energy_meV_per_magnetic_atom": 8.0}]}, "ground_state": {"method": "r²SCAN+U", "program": "dft", "energy_above_hull_meV_per_atom": 0}, "notes_on_the_results": {"notes": ["By their coarse meshes of k-points, the list's energies can be several meV off.", "This is the lowest state found from 17 collinear starts. The list's distances and energies, per Cr, are from rougher runs with fewer k-points, on the structure relaxed from parallel spins. With the full k-points, and relaxed only where that promised a gain, the best other state of short period (spins opposed in none of the pairs at 3.63 Å, all at 4.97 Å and none at 5.58 Å) lies 2.3 meV per Cr higher. An order that turns over less often, as with two layers up and two down, or unevenly, as with one spin in four, lies closer to parallel spins, at +1.1 meV per Cr with the full k-points, but isn't counted as the best other state. The list leaves out further states, from +3.9 up."]}}